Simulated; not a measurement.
{"formula": "Ba2Co(PO4)2", "space_group": "P2_1/c", "property": "magnetic ground state among collinear orders", "method": {"name": "r²SCAN+U (U = 2.3 eV on Co)", "program": "dft", "known_error": "On oxides and halides with a U in our tests, it told rightly whether a magnet has a net moment or is an antiferromagnet in 158 of 184, missed measured ordered moments by 0.3 μB on average, and gave an order to 10 of 11 that really have none. Its competing phases and elements may have used one too. Put on one zero, their energies agreed within 0.13 meV per atom in nine of ten, but about one magnetic run in fifty ended in another state."}, "notes": ["The moments are spins alone, and a site's is that within a sphere whose radius is about 0.4 of its atom's shortest bond.", "In our tests on oxides, the gap in r²SCAN with a U missed measured ones by 0.5 eV on average, and was about as often too wide as too narrow."], "caution": "Some of these results are doubtful; see the notes after them.", "values": {"magnetic_order": "antiferromagnetic", "kind_of_order_is_decided_in_this_method": true, "net_moment_μB_per_formula_unit": 0.0, "site_moments_μB": {"Co": [2.62, -2.62]}, "list_of_orders": [{"order": "the ground state's order (spins opposed in none of the Co–Co pairs at 4.99 Å, all at 5.30 Å and all at 5.80 Å)", "energy_meV_per_magnetic_atom": -1.4}, {"order": "spins opposed in none of the Co–Co pairs at 4.99 Å, all at 5.30 Å and half at 5.80 Å", "energy_meV_per_magnetic_atom": -1.2}, {"order": "spins opposed in all of the Co–Co pairs at 4.99 Å, 2/3 at 5.30 Å and all at 5.80 Å", "energy_meV_per_magnetic_atom": -1.1}, {"order": "spins opposed in all of the Co–Co pairs at 4.99 Å, 1/3 at 5.30 Å and all at 5.80 Å", "energy_meV_per_magnetic_atom": -1.0}, {"order": "parallel spins", "energy_meV_per_magnetic_atom": 0}]}, "structure": {"cell": {"a": 5.304, "b": 8.902, "c": 16.972, "beta": 107.28}, "sites": [["Ba", "4e", 0.0254, 0.1559, 0.2697], ["Ba", "4e", 0.1877, 0.7024, 0.9808], ["Co", "4e", 0.4062, 0.0139, 0.1354], ["P", "4e", 0.1861, 0.0918, 0.9229], ["P", "4e", 0.4187, 0.1106, 0.666], ["O", "4e", 0.1028, 0.6373, 0.6242], ["O", "4e", 0.2229, 0.0963, 0.0151], ["O", "4e", 0.2405, 0.5643, 0.391], ["O", "4e", 0.2452, 0.0307, 0.5879], ["O", "4e", 0.2896, 0.6133, 0.8332], ["O", "4e", 0.3122, 0.2275, 0.1688], ["O", "4e", 0.375, 0.202, 0.8987], ["O", "4e", 0.3913, 0.0266, 0.743]], "relaxed_in": "r²SCAN+U (U = 2.3 eV on Co)", "starting_structure": "a measured one from the Crystallography Open Database"}, "ground_state": {"method": "r²SCAN+U", "program": "dft", "energy_above_hull_meV_per_atom": 11}, "notes_on_the_results": {"notes": ["By their coarse meshes of k-points, the list's energies can be several meV off.", "Spins are parallel out to 4.99 Å, and opposed in all of the Co–Co pairs at 5.30 Å and in all at 5.80 Å. The spins form alternating (120) layers, 3.3 Å apart.", "This is the lowest state found from 14 collinear starts. The list's distances and energies, per Co, are from rougher runs with fewer k-points, on the structure relaxed from parallel spins. With the full k-points, and relaxed only where that promised a gain, this state lies 1.4 meV per Co below parallel spins. Relaxing this order promised next to no gain, so its structure is the one to which the parallel start relaxed. The list leaves out further states, from −0.9 up.", "The electrons with a U may settle in several states, and this is the lowest that a search found in this cell."]}}